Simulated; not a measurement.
{"molecule": "TaF(OH)", "what": "How fluoro(hydroxo)tantalum ionises, takes up an electron and breaks into ions, in the gas", "formula": "HFOTa", "ligands": {"OH": "hydroxo"}, "about": "Each species is calculated as one molecule in vacuum, in its lowest form found. Molecules are chosen to fill series, and some have never been made.", "series": ["The ions of MF(OH), in the gas", "The ions of Ta(OH)X, in the gas", "The ions of TaFX, in the gas", "The ions of TaFₙ(OH), in the gas", "The ions of TaF₂₋ₙ(OH)ₙ, in the gas", "Ions by the loss of F from MF(OH), in the gas", "Ions by the loss of X from Ta(OH)X, in the gas", "Ions by the loss of F from TaFX, in the gas", "Ions by the loss of F from TaFₙ(OH), in the gas", "Ions by the loss of OH from MF(OH), in the gas", "Ions by the loss of OH from Ta(OH)X, in the gas", "Ions by the loss of X from TaFX, in the gas", "Ions by the loss of OH from TaFₙ(OH), in the gas"], "method": {"program": "PySCF 2.15.1, with density fitting. Our own code converges most of its orbitals, by direct minimisation, moves the atoms, and does some of its sums in a faster order.", "structures": "Relaxed in ωB97X-D3(BJ) and def2-TZVP (def2-SVP on C and H past 12 atoms), with core potentials beyond Kr, and with diffuse s and p functions for an anion. Differences of its forces gave the harmonic vibrations. Hirshfeld's charges and spins rest on spherical, spin-restricted Hartree–Fock atoms in their ground configurations, with fractional fillings.", "search": "A neutral's shapes, conformers and spins were searched with the learned potential OrbMol-v2, and then with DFT. Each ion was relaxed in its likely spins, first in def2-SVP, from the neutral's structure, from forms that the potential proposed and, with up to 8 atoms, from stretched and bent ones. It's the lowest form that any start reached, even if its bonds changed. Other isomers weren't searched for, and may lie lower.", "energies": "Differences of single points on those structures, with all electrons and scalar relativity (X2C), in x2c-TZVPPall with diffuse s, p and d functions (on H, x2c-TZVPall with a diffuse s). Each electronic state is the lowest found in ωB97X-D3(BJ), and the other methods start from it. Open shells are unrestricted, and so is a singlet where that was found to lower it. The main method is ωB97M-V, whose VV10 term is added after convergence, and B2GP-PLYP is a double hybrid. Each species has the spin that is lowest in ωB97M-V, unless all three other functionals put another lower. PBE0, and r²SCAN more so, tend to spread a hole or an extra electron too widely, which makes such ions too stable. An anion counts only if it holds its electron, in ωB97M-V and at its own structure, since the energy of one that doesn't depends on the basis.", "CCSD(T)": "On BHandHLYP's determinant of the same state, in x2c-QZVPPall with diffuse s to f functions (on H, x2c-TZVPPall with diffuse s and p). The empty orbitals are cut to the natural ones with fillings over about 10⁻⁴, and MP2 adds the rest. The valence is correlated, with the outer core of groups 1 to 12 and the filled d shell of groups 13 and 14. It isn't extrapolated to a complete basis.", "shared_terms": "Every method's value includes the same spin–orbit shift, from two-component X2C with Boettger's screening, in a split-valence basis, with 30% exact and 70% non-collinear Slater exchange, whose spin part is scaled where a transition metal's spin would otherwise change. In tests that scaling itself lowered a state by up to 0.14 eV (2% of an ionisation energy), and which states had it isn't recorded. The shift can also miss much of a degenerate level's lowering, which matters most in small radicals of heavy metals. Adiabatic values and thresholds are for 0 K, with the same unscaled zero-point energies. Vertical ones have none. An affinity is positive where the anion lies below the neutral.", "neutrals_whose_search_was_refined_in_PBE0-D3(BJ)_in_dft": ["Ta(OH)", "TaF", "OH"]}, "checks_against_measurements": ["On 24 measured vertical ionisation energies of transition metals' compounds (d⁰ and d¹⁰ halides and oxides, metallocenes and two carbonyls), ωB97M-V is off by a mean of 0.22 eV (2.3%), which passes the limit of 5% that was set beforehand, as do its trends. It had no case like this one, so this counts as unchecked.", "On 23 measured adiabatic ionisation energies of transition metals' compounds (small oxides, carbonyls, Cp compounds and three monofluorides), ωB97M-V is off by a mean of 0.22 eV (2.9%), which passes the limit of 5% that was set beforehand, as do its trends. It had no case like this one, so this counts as unchecked.", "On 36 measured adiabatic electron affinities of transition metals' compounds (mostly oxides and carbonyls, with only two halides), ωB97M-V is off by a mean of 0.20 eV (9.8%), which passes the limit of 12% that was set beforehand, as do its trends. It had no case like this one, so this counts as unchecked.", "On 14 measured vertical detachment energies (two thirds of them of metal halides' closed-shell anions), ωB97M-V is off by a mean of 0.13 eV (2.7%), but that is too few to judge. It gave no value for 1 more. Its mean signed error is -2.0%, and its largest is 0.22 eV. Its differences between related molecules are 17% off, and 5 of the 5 that are clearly not zero have the right sign. The other methods' mean errors are PBE0-D3(BJ) 11.1% on 14, r²SCAN-D4 15.0% on 14, B2GP-PLYP-D3(BJ) 5.4% on 14, CCSD(T) 1.2% on 14.", "On 16 measured thresholds of dissociative ionisation (of halomethanes, three hydrides and three carbonyls), ωB97M-V is off by a mean of 0.25 eV (2.1%), which passes the limit of 3% that was set beforehand, as do its trends. It had no case like this one, so this counts as unchecked.", "Vertical affinities and the other thresholds have no check of their own."], "check_of_the_search": "120 of these molecules, of up to 25 atoms, were drawn at random and calculated again from other starts, with twice the search. Of 63 main-group ones, 59 kept their ionisation energies and adiabatic affinity within 0.05 eV (about 0.5% of an ionisation energy), and in 1 a value changed by over 0.2 eV or only one search found the ion. Of 57 with a transition metal, 54 kept their ionisation energies and adiabatic affinity within 0.05 eV (about 0.5% of an ionisation energy), and in none a value changed by over 0.2 eV or only one search found the ion.", "check_in_a_second_code": "Psi4 1.11 repeated ωB97M-V's single points for 56 small molecules drawn at random, from its own first guess and with no search for the electronic state. Of 99 adiabatic ionisation energies and affinities, 88 agree within 0.02 eV (about 0.2% of an ionisation energy, or 1% of an affinity), and 9 differ by over 0.1 eV. In 8 of those Psi4's total energies are the higher, as they would be if it stopped in a higher state. The median difference is 0.3 meV. ", "doubts": ["Some of these results are doubtful; see the notes after them."], "ionisation": {"vertical_ionisation_energy": {"eV": {"ωB97M-V": 7.64, "PBE0-D3(BJ)": 7.77, "r²SCAN-D4": 7.72, "B2GP-PLYP-D3(BJ)": 7.58, "CCSD(T)": 7.65}, "agreement": "They agree on its sign, and span 0.19 eV (2% of ωB97M-V's).", "of_which_eV": {"spin–orbit": -0.18}}, "adiabatic_ionisation_energy": {"eV": {"ωB97M-V": 7.27, "PBE0-D3(BJ)": 7.37, "r²SCAN-D4": 7.31, "B2GP-PLYP-D3(BJ)": 7.29, "CCSD(T)": 7.39}, "agreement": "They agree on its sign, and span 0.12 eV (2% of ωB97M-V's).", "of_which_eV": {"zero-point": 0.01, "spin–orbit": -0.15}}, "the_ion's_relaxation_from_the_neutral's_structure_in_ωB97M-V_eV": -0.42, "the_orbital_that_is_emptied_in_ωB97M-V": {"percent_on": {"Ta 5d": 97}, "rms_radius_Å": 1.3, "without_that_electron_it_is_a": "triplet"}}, "attachment": {"vertical_electron_affinity": {"eV": {"ωB97M-V": 1.11, "PBE0-D3(BJ)": 0.84, "r²SCAN-D4": 0.72, "B2GP-PLYP-D3(BJ)": 0.98, "CCSD(T)": 1.06}, "agreement": "They agree on its sign, and span 0.39 eV (35% of ωB97M-V's).", "of_which_eV": {"spin–orbit": 0.02}}, "adiabatic_electron_affinity": {"eV": {"ωB97M-V": 1.14, "PBE0-D3(BJ)": 0.84, "r²SCAN-D4": 0.72, "B2GP-PLYP-D3(BJ)": 1.0, "CCSD(T)": 1.09}, "agreement": "They agree on its sign, and span 0.42 eV (37% of ωB97M-V's).", "of_which_eV": {"zero-point": 0.03, "spin–orbit": 0.02}}, "anion's_vertical_detachment_energy": {"eV": {"ωB97M-V": 1.16, "PBE0-D3(BJ)": 0.88, "r²SCAN-D4": 0.76, "B2GP-PLYP-D3(BJ)": 1.03, "CCSD(T)": 1.11}, "agreement": "They agree on its sign, and span 0.40 eV (34% of ωB97M-V's).", "of_which_eV": {"spin–orbit": 0.03}}, "the_ion's_relaxation_from_the_neutral's_structure_in_ωB97M-V_eV": 0.0, "the_extra_electron's_orbital_in_the_relaxed_anion_in_ωB97M-V": {"percent_on": {"Ta 6s": 72, "Ta 5d": 21, "beyond the free atoms' filled and partly filled shells": 7}, "rms_radius_Å": 2.4, "without_that_electron_it_is_a": "quartet"}}, "breaking": {"a_threshold_is": "The least energy that an electron has to bring, for two parts at rest in their lowest forms. An ion can appear later than that, since no barrier or rate of breaking is calculated, and attachment happens only at the molecule's resonances, which aren't calculated either. A negative threshold means that the step gives out energy. To break a bond into neutrals or an ion pair, an electron usually has to excite the molecule first, which can take several eV more than the energy given. Only the breaks that are listed were calculated, and another, such as one within a ligand or the loss of H2 or HX, may need less.", "breaks": [{"parts": [{"species": "Ta(OH)", "name": "hydroxotantalum", "spins": {"Ta(OH)": "triplet", "Ta(OH)⁺": "quartet", "Ta(OH)⁻": "quartet"}, "in_ωB97M-V_eV": {"adiabatic ionisation energy": 6.95, "adiabatic electron affinity": 0.44}}, {"species": "F", "name": "fluorine atom", "spins": {"F": "doublet", "F⁺": "triplet", "F⁻": "singlet"}, "in_ωB97M-V_eV": {"adiabatic ionisation energy": 17.43, "adiabatic electron affinity": 3.34}}], "thresholds": [{"bond dissociation energy at 0 K": "TaF(OH) → Ta(OH) + F", "eV": {"ωB97M-V": 6.53, "PBE0-D3(BJ)": 6.77, "r²SCAN-D4": 7.08, "B2GP-PLYP-D3(BJ)": 6.75, "CCSD(T)": 6.6}, "agreement": "They agree on its sign, and span 0.55 eV (8% of ωB97M-V's).", "of_which_eV": {"zero-point": -0.09, "spin–orbit": -0.1}}, {"dissociative ionisation": "e⁻ + TaF(OH) → Ta(OH)⁺ + F + 2 e⁻", "eV": {"ωB97M-V": 13.48, "PBE0-D3(BJ)": 13.43, "r²SCAN-D4": 13.63, "B2GP-PLYP-D3(BJ)": 13.53, "CCSD(T)": 13.56}, "agreement": "They agree on its sign, and span 0.20 eV (1% of ωB97M-V's).", "of_which_eV": {"zero-point": -0.05, "spin–orbit": -0.04}, "dissociation_energy_of_TaF(OH)⁺_into_these_in_ωB97M-V_eV": 6.21}, {"dissociative ionisation": "e⁻ + TaF(OH) → Ta(OH) + F⁺ + 2 e⁻", "eV": {"ωB97M-V": 23.96, "PBE0-D3(BJ)": 24.2, "r²SCAN-D4": 24.6, "B2GP-PLYP-D3(BJ)": 24.12, "CCSD(T)": 23.93}, "agreement": "They agree on its sign, and span 0.67 eV (3% of ωB97M-V's).", "of_which_eV": {"zero-point": -0.09, "spin–orbit": -0.1}, "dissociation_energy_of_TaF(OH)⁺_into_these_in_ωB97M-V_eV": 16.69}, {"dissociative attachment": "e⁻ + TaF(OH) → Ta(OH)⁻ + F", "eV": {"ωB97M-V": 6.1, "PBE0-D3(BJ)": 6.18, "r²SCAN-D4": 6.38, "B2GP-PLYP-D3(BJ)": 6.31, "CCSD(T)": 6.12}, "agreement": "They agree on its sign, and span 0.28 eV (5% of ωB97M-V's).", "of_which_eV": {"zero-point": -0.09, "spin–orbit": -0.07}, "dissociation_energy_of_TaF(OH)⁻_into_these_in_ωB97M-V_eV": 7.24}, {"dissociative attachment": "e⁻ + TaF(OH) → Ta(OH) + F⁻", "eV": {"ωB97M-V": 3.2, "PBE0-D3(BJ)": 3.55, "r²SCAN-D4": 3.79, "B2GP-PLYP-D3(BJ)": 3.4, "CCSD(T)": 3.26}, "agreement": "They agree on its sign, and span 0.59 eV (18% of ωB97M-V's).", "of_which_eV": {"zero-point": -0.09, "spin–orbit": -0.1}, "dissociation_energy_of_TaF(OH)⁻_into_these_in_ωB97M-V_eV": 4.34}, {"ion pair": "e⁻ + TaF(OH) → Ta(OH)⁺ + F⁻ + e⁻", "eV": {"ωB97M-V": 10.15, "PBE0-D3(BJ)": 10.21, "r²SCAN-D4": 10.34, "B2GP-PLYP-D3(BJ)": 10.18, "CCSD(T)": 10.21}, "agreement": "They agree on its sign, and span 0.19 eV (2% of ωB97M-V's).", "of_which_eV": {"zero-point": -0.05, "spin–orbit": -0.03}}]}, {"parts": [{"species": "TaF", "name": "tantalum monofluoride", "spins": {"TaF": "triplet", "TaF⁺": "quartet", "TaF⁻": "quartet"}, "in_ωB97M-V_eV": {"adiabatic ionisation energy": 7.74, "adiabatic electron affinity": 0.55}}, {"species": "OH", "name": "hydroxyl radical", "spins": {"OH": "doublet", "OH⁺": "triplet", "OH⁻": "singlet"}, "in_ωB97M-V_eV": {"adiabatic ionisation energy": 12.98, "adiabatic electron affinity": 1.7}}], "thresholds": [{"bond dissociation energy at 0 K": "TaF(OH) → TaF + OH", "eV": {"ωB97M-V": 5.3, "PBE0-D3(BJ)": 5.59, "r²SCAN-D4": 5.81, "B2GP-PLYP-D3(BJ)": 5.57, "CCSD(T)": 5.39}, "agreement": "They agree on its sign, and span 0.51 eV (10% of ωB97M-V's).", "of_which_eV": {"zero-point": -0.12, "spin–orbit": -0.22}}, {"dissociative ionisation": "e⁻ + TaF(OH) → TaF⁺ + OH + 2 e⁻", "eV": {"ωB97M-V": 13.04, "PBE0-D3(BJ)": 13.04, "r²SCAN-D4": 13.14, "B2GP-PLYP-D3(BJ)": 13.14, "CCSD(T)": 13.11}, "agreement": "They agree on its sign, and span 0.10 eV (1% of ωB97M-V's).", "of_which_eV": {"zero-point": -0.11, "spin–orbit": -0.04}, "dissociation_energy_of_TaF(OH)⁺_into_these_in_ωB97M-V_eV": 5.77}, {"dissociative ionisation": "e⁻ + TaF(OH) → TaF + OH⁺ + 2 e⁻", "eV": {"ωB97M-V": 18.27, "PBE0-D3(BJ)": 18.55, "r²SCAN-D4": 18.81, "B2GP-PLYP-D3(BJ)": 18.5, "CCSD(T)": 18.32}, "agreement": "They agree on its sign, and span 0.54 eV (3% of ωB97M-V's).", "of_which_eV": {"zero-point": -0.16, "spin–orbit": -0.22}, "dissociation_energy_of_TaF(OH)⁺_into_these_in_ωB97M-V_eV": 11.01}, {"dissociative attachment": "e⁻ + TaF(OH) → TaF⁻ + OH", "eV": {"ωB97M-V": 4.75, "PBE0-D3(BJ)": 4.9, "r²SCAN-D4": 5.02, "B2GP-PLYP-D3(BJ)": 5.02, "CCSD(T)": 4.82}, "agreement": "They agree on its sign, and span 0.27 eV (6% of ωB97M-V's).", "of_which_eV": {"zero-point": -0.13, "spin–orbit": -0.08}, "dissociation_energy_of_TaF(OH)⁻_into_these_in_ωB97M-V_eV": 5.89}, {"dissociative attachment": "e⁻ + TaF(OH) → TaF + OH⁻", "eV": {"ωB97M-V": 3.59, "PBE0-D3(BJ)": 4.02, "r²SCAN-D4": 4.2, "B2GP-PLYP-D3(BJ)": 3.83, "CCSD(T)": 3.61}, "agreement": "They agree on its sign, and span 0.61 eV (17% of ωB97M-V's).", "of_which_eV": {"zero-point": -0.12, "spin–orbit": -0.22}, "dissociation_energy_of_TaF(OH)⁻_into_these_in_ωB97M-V_eV": 4.73}, {"ion pair": "e⁻ + TaF(OH) → TaF⁺ + OH⁻ + e⁻", "eV": {"ωB97M-V": 11.34, "PBE0-D3(BJ)": 11.47, "r²SCAN-D4": 11.53, "B2GP-PLYP-D3(BJ)": 11.4, "CCSD(T)": 11.33}, "agreement": "They agree on its sign, and span 0.20 eV (2% of ωB97M-V's).", "of_which_eV": {"zero-point": -0.11, "spin–orbit": -0.04}}]}], "notes": ["In ωB97M-V the lowest dissociative ionisation here is e⁻ + TaF(OH) → TaF⁺ + OH + 2 e⁻, at 13.04 eV. It's the lowest in the other methods too.", "In ωB97M-V the lowest dissociative attachment here is e⁻ + TaF(OH) → Ta(OH) + F⁻, at 3.20 eV. It's the lowest in the other methods too."]}, "structures": [{"species": "TaF(OH)", "spin": "quartet", "⟨S²⟩_in_ωB97M-V": 3.75, "spins_relaxed": ["doublet", "quartet"], "electronic_energies_of_other_low_spins_over_this_one_eV": {"doublet": {"ωB97M-V": -0.16, "PBE0-D3(BJ)": 0.15, "r²SCAN-D4": 0.06, "B2GP-PLYP-D3(BJ)": 0.01, "note": "This is a mixture of spins (⟨S²⟩ is 0.97 in ωB97M-V), so the pure doublet's gap may differ much."}}, "starts_relaxed": {"by the learned potential": 50, "by DFT": 10}, "in_ωB97X-D3(BJ)": {"parts": [{"part": "Ta", "count": 1, "Hirshfeld_charge_e": 0.43, "Hirshfeld_spin": 2.97}, {"part": "F", "count": 1, "distances_Å": {"Ta–F": 1.901}, "Hirshfeld_charge_e": -0.27, "Hirshfeld_spin": 0.01}, {"part": "OH", "count": 1, "distances_Å": {"Ta–O": 1.888}, "Hirshfeld_charge_e": -0.16, "Hirshfeld_spin": 0.02}], "angles_degrees": {"F–Ta–O": [179]}, "zero_point_energy_eV": 0.394, "harmonic_wavenumbers_cm⁻¹": "51 57 428 440 636 728 4019", "atoms_Å": "Ta 0.000 0.000 0.000; F -1.316 1.190 -0.683; O 1.320 -1.166 0.681; H 1.993 -1.745 1.026"}}, {"species": "TaF(OH)⁺", "spin": "triplet", "⟨S²⟩_in_ωB97M-V": 2.0, "spins_relaxed": ["singlet", "triplet", "quintet"], "electronic_energies_of_other_low_spins_over_this_one_eV": {"singlet": {"ωB97M-V": 0.1, "PBE0-D3(BJ)": 0.17, "r²SCAN-D4": 0.13, "B2GP-PLYP-D3(BJ)": 0.16, "note": "This is a mixture of spins (⟨S²⟩ is 0.87 in ωB97M-V), so the pure singlet's gap may differ much. It's probably about twice as large."}}, "starts_relaxed": {"by the learned potential": 54, "by DFT": 11}, "in_ωB97X-D3(BJ)": {"parts": [{"part": "Ta", "count": 1, "Hirshfeld_charge_e": 1.13, "Hirshfeld_spin": 1.95}, {"part": "F", "count": 1, "distances_Å": {"Ta–F": 1.827}, "Hirshfeld_charge_e": -0.15, "Hirshfeld_spin": 0.03}, {"part": "OH", "count": 1, "distances_Å": {"Ta–O": 1.81}, "Hirshfeld_charge_e": 0.02, "Hirshfeld_spin": 0.02}], "angles_degrees": {"F–Ta–O": [130]}, "zero_point_energy_eV": 0.408, "harmonic_wavenumbers_cm⁻¹": "134 480 522 744 851 3852", "atoms_Å": "Ta 0.000 0.000 0.000; F -1.332 1.249 0.064; O 0.848 -0.861 1.348; H 1.090 -1.131 2.242"}}, {"species": "TaF(OH)⁻", "spin": "triplet", "⟨S²⟩_in_ωB97M-V": 2.03, "spins_relaxed": ["singlet", "triplet", "quintet"], "electronic_energies_of_other_low_spins_over_this_one_eV": {"singlet": {"ωB97M-V": 0.33, "PBE0-D3(BJ)": 0.22, "r²SCAN-D4": -0.08, "B2GP-PLYP-D3(BJ)": 0.2, "note": "This is a mixture of spins (⟨S²⟩ is 1.00 in ωB97M-V), so the pure singlet's gap may differ much. It's probably about twice as large."}}, "starts_relaxed": {"by the learned potential": 54, "by DFT": 12}, "in_ωB97X-D3(BJ)": {"parts": [{"part": "Ta", "count": 1, "Hirshfeld_charge_e": -0.4, "Hirshfeld_spin": 2.0}, {"part": "F", "count": 1, "distances_Å": {"Ta–F": 1.931}, "Hirshfeld_charge_e": -0.33, "Hirshfeld_spin": 0.0}, {"part": "OH", "count": 1, "distances_Å": {"Ta–O": 1.92}, "Hirshfeld_charge_e": -0.27, "Hirshfeld_spin": 0.0}], "angles_degrees": {"F–Ta–O": [180]}, "zero_point_energy_eV": 0.364, "harmonic_wavenumbers_cm⁻¹": "52 67 219 234 572 652 4072", "atoms_Å": "Ta 0.000 0.000 0.000; F -1.359 1.197 -0.670; O 1.352 -1.191 0.663; H 2.021 -1.780 0.985"}}], "notes_on_the_results": {"doubts": ["The methods disagree on the spin of TaF(OH): the doublet is lower in ωB97M-V, by up to 0.16 eV. The relaxed TaF(OH) is taken as the quartet in every method.", "The methods disagree on the spin of TaF(OH)⁻: the singlet is lower in r²SCAN-D4, by up to 0.08 eV. The relaxed TaF(OH)⁻ is taken as the triplet in every method.", "In the reference determinant of CCSD(T), Ta(OH) is a mixture of spins (⟨S²⟩ is 2.20, against 2.00 for a pure triplet), which makes CCSD(T) and B2GP-PLYP-D3(BJ) less sure.", "The doublet of Ta(OH)⁺ lies too close to its quartet to be sure of its spin.", "In the reference determinant of CCSD(T), TaF is a mixture of spins (⟨S²⟩ is 2.16, against 2.00 for a pure triplet), which makes CCSD(T) and B2GP-PLYP-D3(BJ) less sure."]}, "run_times": ["search over shapes, conformers and spins, with the learned potential OrbMol-v2 (4 atoms): 22 s on 4 vCPUs (Intel Xeon).", "ωB97X-D3(BJ) relaxations of a neutral species, with its vibrations, and its single points in four functionals and with spin–orbit coupling, and its ions at that structure, its Hartree–Fock orbitals and its dipole in small fields, in PySCF, 5 runs (1 to 4 atoms): 14 to 497 s each on 4 vCPUs (AMD EPYC).", "CCSD(T) in a quadruple-zeta basis, in PySCF, 6 runs (4 atoms): 151 to 283 s each on 8 vCPUs (AMD EPYC, Intel Xeon).", "search over the ions' shapes, conformers and spins, with the learned potential OrbMol-v2, 2 runs (3 to 4 atoms): 20 to 31 s each on 4 vCPUs (AMD EPYC, Intel Xeon).", "ωB97X-D3(BJ) relaxations of a cation, with its vibrations, and its single points in four functionals and with spin–orbit coupling, in PySCF, 5 runs (1 to 4 atoms): 10 to 385 s each on 4 vCPUs (AMD EPYC, Intel Xeon).", "ωB97X-D3(BJ) relaxations of an anion, with its vibrations, and its single points in four functionals and with spin–orbit coupling, in PySCF, 5 runs (1 to 4 atoms): 13 to 447 s each on 4 vCPUs (AMD EPYC, Intel Xeon).", "CCSD(T) in a quadruple-zeta basis, in PySCF, 12 runs (1 to 3 atoms): 7 to 282 s each on 4 vCPUs (AMD EPYC, Intel Xeon)."]}